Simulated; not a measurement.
{"reaction": "HfCl3(NEtMe) → HfCl3 + NEtMe", "what": "Loss of NEtMe from trichloro(ethylmethylamido)hafnium as a radical, in the gas", "ligands": {"NEtMe": "ethylmethylamido"}, "about": "Each species is calculated as one uncharged molecule in vacuum, in its lowest form found, whatever its form in a real solid, liquid or vapour. Molecules are chosen to fill series, and some have never been made.", "series": ["Loss of NEtMe from MCl3(NEtMe) as a radical, in the gas", "Loss of X from HfCl3X as a radical, in the gas", "Loss of NEtMe from Hf(NEtMe)Z3 as a radical, in the gas"], "method": {"program": "The DFT code, in Gaussian basis sets, with all electrons and scalar relativity (X2C).", "structures": "Shapes, conformers and spins were searched with the learned potential OrbMol-v2. The lowest few of each spin were then relaxed in PBE0-D3(BJ), which also gave the harmonic vibrations. That used x2c-TZVPPall on C and H, and the energies' basis on other atoms.", "energies": "Single points on those structures, each with a search for lower electronic states, in x2c-TZVPPall (quadruple zeta from K on) with added diffuse functions, and with no counterpoise correction. Open shells are unrestricted, and so is a singlet where that lowers it. Each species has the spin that is lowest in ωB97M-V, which is the main method. ωB97M(2) is a double hybrid. Its second-order term can fail badly for a partly filled d shell, above all in the first row.", "CCSD(T)": "On restricted Hartree–Fock orbitals, in x2c-TZVPPall, plus MP2's change on going to x2c-QZVPPall with added diffuse functions. Hf to Hg instead have cc-pwCVTZ-PP and cc-pwCVQZ-PP, with core potentials. The valence is correlated, with any shells just under it, and the rest is frozen. It isn't extrapolated to a complete basis.", "thermal_terms": "An ideal gas at 1 bar, of rigid rotors with PBE0-D3(BJ)'s unscaled harmonic vibrations. The entropy of modes under about 100 cm⁻¹ is damped by Grimme's formula. Only one conformer counts, so entropies and free energies of floppy molecules are rough. All the methods share these terms, and the spin–orbit shift.", "charges_and_bond_orders": "Intrinsic charges and spin populations come from the DFT code's own form of intrinsic atomic orbitals, and bond orders are Wiberg–Mayer indices in similar orbitals.", "spin_orbit_coupling": "Its shift is that of self-consistent two-component PBE0, in a triple-zeta basis with spin–orbit core potentials on heavy atoms. A light degenerate radical has its first-order lowering instead, and a free F, Cl or Br atom has its hydride's shift plus that lowering (an atom's from the DFT code's built-in PBE atom)."}, "check_against_measurements": "This reaction counts as unchecked, as the check had too few cases like it. On 30 measured transition metals' bond enthalpies (nearly all to F, Cl or methyl, and none of them to Zr or Hf), ωB97M-V is off by a mean of 18 kJ/mol (4.8%), and passes the marks that were set beforehand.", "check_of_the_search": "Of 139 random reactions that were searched again, with 2.5 times the effort and other random starts, 0 of 263 species and 2 of 32 saddles came out over 4 kJ/mol lower. The largest fall in a barrier was 41 kJ/mol (13%). The reaction enthalpies moved by a mean of 0.1 kJ/mol (0.04%). That leaves out 1 whose repeat hadn't ended.", "products_less_reactants": {"enthalpy_at_298_K_kJ_per_mol": {"ωB97M-V": 399.8, "PBE0-D3(BJ)": 389.4, "r²SCAN-D4": 381.6, "ωB97M(2)": 411.4, "CCSD(T)": 412.0}, "agreement": "The 5 values agree on its sign. They span 30 kJ/mol, or 8% of ωB97M-V's.", "its_parts_kJ_per_mol": {"ωB97M-V electronic energy": 411.8, "spin–orbit shift": -0.5, "PBE0-D3(BJ) zero-point energy": -12.4, "heating to 298 K": 1.0}, "PBE0-D3(BJ)_entropy_at_298_K_J_per_mol_K": 182, "ωB97M-V_Gibbs_energy_at_1_bar_kJ_per_mol": {"298 K": 346, "500 K": 308, "700 K": 271}, "D3(BJ)_dispersion's_part_of_PBE0's_value_kJ_per_mol": 19.0}, "the_broken_bond_in_PBE0-D3(BJ)": {"ligand": "NEtMe", "distances_Å": {"Hf–N": 1.966}, "bond_order": 1.12, "relaxed_force_constant_N_per_m": 384, "ligand's_intrinsic_charge_e": -0.18, "ligand's_Bader_charge_e": -0.47, "electronic_energy_to_part_the_unrelaxed_fragments_kJ_per_mol": 433, "their_relaxation_afterwards_kJ_per_mol": {"the rest": -22, "the ligand": -11}}, "ceilings_on_the_rate": {"method": "A rough ceiling, as no path was searched: the equilibrium constant, times the rate at which the two products would rejoin if every collision of hard spheres 5 Å across did so, and at most kT/h. A barrier to rejoining, a change of spin or the need to line up makes the real rate lower, perhaps by powers of ten. It's the forward rate alone, in the high-pressure limit, so a small molecule at a reactor's pressure can be far slower, and a surface far faster. The rates aren't checked against measurements, and an error of 10 kJ/mol changes one 8-fold at 300 °C. The methods share their entropies, whose error can be tenfold too, and isn't in the spread.", "200 °C": {"log10_of_the_rate_per_s": {"ωB97M-V": -24.8, "PBE0-D3(BJ)": -23.7, "r²SCAN-D4": -22.8, "ωB97M(2)": -26.1, "CCSD(T)": -26.2}, "spread_across_methods_in_powers_of_ten": 3.4, "in_ωB97M-V": {"set_by": "the products' parting", "ΔH_kJ_per_mol": 398, "log10_of_the_prefactor_of_exp(−ΔH/RT)_per_s": 19.1}}, "300 °C": {"log10_of_the_rate_per_s": {"ωB97M-V": -17.1, "PBE0-D3(BJ)": -16.2, "r²SCAN-D4": -15.5, "ωB97M(2)": -18.2, "CCSD(T)": -18.3}, "spread_across_methods_in_powers_of_ten": 2.8, "in_ωB97M-V": {"set_by": "the products' parting", "ΔH_kJ_per_mol": 397, "log10_of_the_prefactor_of_exp(−ΔH/RT)_per_s": 19.0}}, "400 °C": {"log10_of_the_rate_per_s": {"ωB97M-V": -11.8, "PBE0-D3(BJ)": -11.0, "r²SCAN-D4": -10.4, "ωB97M(2)": -12.7, "CCSD(T)": -12.7}, "spread_across_methods_in_powers_of_ten": 2.4, "in_ωB97M-V": {"set_by": "the products' parting", "ΔH_kJ_per_mol": 396, "log10_of_the_prefactor_of_exp(−ΔH/RT)_per_s": 18.9}}}, "species": [{"species": "HfCl3(NEtMe)", "name": "trichloro(ethylmethylamido)hafnium", "formula": "C3H8Cl3HfN", "spin": "singlet", "starts_relaxed": {"by the learned potential": 24, "by DFT, until clearly higher": 3}, "in_PBE0-D3(BJ)": {"bonds_to_the_centre": [{"ligand": "Cl", "count": 2, "distances_Å": {"Hf–Cl": 2.336}, "bond_order": 0.97, "relaxed_force_constant_N_per_m": 233, "ligand's_intrinsic_charge_e": -0.37}, {"ligand": "Cl", "count": 1, "distances_Å": {"Hf–Cl": 2.323}, "bond_order": 1.05, "relaxed_force_constant_N_per_m": 243, "ligand's_intrinsic_charge_e": -0.33}, {"ligand": "NEtMe", "count": 1, "distances_Å": {"Hf–N": 1.966}, "bond_order": 1.12, "relaxed_force_constant_N_per_m": 384, "ligand's_intrinsic_charge_e": -0.18}], "angles_degrees": {"Cl–Hf–Cl": [110, 112], "Cl–Hf–N": [107]}, "centre's_charge_e": {"intrinsic": 1.26, "Bader": 2.42}, "dipole_moment_D": 3.49, "highest_filled_level_eV": -7.28, "orbital_gap_eV": 5.9, "zero_point_energy_kJ_per_mol": 298.4, "entropy_at_298_K_J_per_mol_K": 480, "strongest_harmonic_infrared_bands_[cm⁻¹,km/mol]": [[374, 73], [383, 81], [1023, 62], [3010, 67], [3136, 44]], "atoms_Å": "Hf 0.000 0.000 0.000; Cl 2.124 -0.110 0.966; Cl -0.605 2.228 -0.361; Cl -0.152 -1.282 -1.931; C -2.574 0.763 2.809; C -1.269 0.041 2.530; N -1.272 -0.745 1.302; C -2.139 -1.898 1.306; H -2.829 1.427 1.981; H -2.486 1.363 3.716; H -3.395 0.061 2.955; H -0.462 0.789 2.468; H -0.993 -0.607 3.372; H -1.903 -2.558 2.149; H -3.194 -1.616 1.384; H -2.014 -2.466 0.385"}}, {"species": "HfCl3", "name": "hafnium trichloride", "formula": "Cl3Hf", "spin": "doublet", "⟨S²⟩_in_ωB97M-V": 0.751, "starts_relaxed": {"by the learned potential": 16, "by DFT, until clearly higher": 5}, "in_PBE0-D3(BJ)": {"bonds_to_the_centre": [{"ligand": "Cl", "count": 3, "distances_Å": {"Hf–Cl": 2.307}, "bond_order": 1.06, "relaxed_force_constant_N_per_m": 251, "ligand's_intrinsic_charge_e": -0.33}], "angles_degrees": {"Cl–Hf–Cl": [120]}, "centre's_charge_e": {"intrinsic": 1.0, "Bader": 1.93}, "centre's_intrinsic_spin_population": 1.05, "dipole_moment_D": 0.0, "highest_filled_level_eV": -6.13, "orbital_gap_eV": 3.63, "zero_point_energy_kJ_per_mol": 8.3, "entropy_at_298_K_J_per_mol_K": 347, "strongest_harmonic_infrared_bands_[cm⁻¹,km/mol]": [[393, 173]], "atoms_Å": "Hf 0.000 0.000 0.000; Cl 0.525 -2.243 0.124; Cl -2.089 0.659 -0.722; Cl 1.567 1.585 0.594"}}, {"species": "NEtMe", "name": "ethylmethylaminyl radical", "formula": "C3H8N", "smiles": "CC[N]C", "spin": "doublet", "⟨S²⟩_in_ωB97M-V": 0.754}], "run_times": ["search over shapes, conformers and spins, with the learned potential OrbMol-v2, 3 runs (4 to 16 atoms): 13 to 76 s each on 4 vCPUs (AMD EPYC, Intel Xeon).", "PBE0-D3(BJ) relaxations and vibrations, in the DFT code (16 atoms): 486 s on 8 vCPUs (AMD EPYC).", "single points in four functionals, with PBE0's charges and bond orders, in the DFT code (16 atoms): 191 s on 8 vCPUs (AMD EPYC).", "PBE0-D3(BJ) relaxations and vibrations, in the DFT code, 2 runs (4 to 12 atoms): 32 to 500 s each on 4 vCPUs (AMD EPYC).", "single points in four functionals, with PBE0's charges and bond orders, in the DFT code, 2 runs (4 to 12 atoms): 47 to 69 s each on 4 vCPUs (AMD EPYC).", "PBE0 single points without and with spin–orbit coupling, in the DFT code (16 atoms): 17 s on 8 vCPUs (AMD EPYC).", "CCSD(T) in a triple-zeta basis, and MP2 in a quadruple-zeta one, in the DFT code (16 atoms): 305 s on 32 vCPUs (AMD EPYC).", "PBE0 single points without and with spin–orbit coupling, in the DFT code, 2 runs (4 to 12 atoms): 28 to 33 s each on 4 vCPUs (AMD EPYC).", "CCSD(T) in a triple-zeta basis, and MP2 in a quadruple-zeta one, in the DFT code, 2 runs (4 to 12 atoms): 94 to 118 s each on 8 vCPUs (AMD EPYC).", "PBE0-D3(BJ) single points of the two unrelaxed fragments, in the DFT code (4 atoms): 10 s on 8 vCPUs (AMD EPYC)."]}